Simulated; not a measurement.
{"conductor": "CoSi (B20)", "space_group": "P2_13 (198)", "shape": "a free-standing (111) film whose faces are the two unlike sides of one cut, with the upper ending in Co that, as cut, lies 0.71 Å above the next layer, of Si", "atoms_in_the_bare_cut's_repeat": "Co12Si12", "cover_on_the_upper_face": "F", "nominal_thickness_nm_at_r²SCAN's_lattice": 0.76, "series": ["The (111) films of CoSi (B20) whose faces are the two unlike sides of one cut, with the upper ending in Co that, as cut, lies 0.71 Å above the next layer, of Si, with F on the upper face", "Covers on the 0.76 nm (111) film of CoSi (B20) whose faces are the two unlike sides of one cut, with the upper ending in Co that, as cut, lies 0.71 Å above the next layer, of Si"], "about": "The ballistic conductance counts the channels that are open along the current, with the atoms at rest. It's the most that this perfect periodic structure could pass, with ideal contacts, and isn't a resistivity: a real line conducts far less once it's longer than a mean free path, and roughness can scatter its surface's states most.", "method": "Plane-wave PAW DFT in VASP, in r²SCAN, PBEsol and RPBE, at 450 eV, with the datasets F, Si and Co, about 13 Å of vacuum and no dipole correction. The structure is r²SCAN's, and in PBEsol and RPBE it's scaled evenly to that method's own bulk volume, without being relaxed again. The self-consistent run, which gives the work function, has a Gaussian smearing of 0.06 eV, and k-points that span 60 Å or more. In its fixed potential we took the bands and their slopes at 202 k-points in r²SCAN. Our own script then continued each level linearly across its cell of that mesh, found the chemical potential at 300 K, and averaged the number of open channels over the electrons' energies. The bulk's values are calculated likewise, along the same direction. The nominal thickness is that of a layer that holds the conductor's atoms at the bulk's mean volume for an atom. The adsorption energy is over the bare film and half of a molecule of F2, at 0 K and with no zero-point energy, so a negative one binds. 1 fΩ m² is 10⁻¹⁵ Ω m², and one quantum is 77.5 µS.", "structure_found_by": "It's a flat cut through the crystal. It keeps r²SCAN's bulk lattice along its plane, in the shortest repeat. PBEsol relaxed all its atoms, both as cut and from a shaken start with no symmetry. The shaken one ended no lower, to within 8 meV, so r²SCAN then relaxed the other. Longer repeats and other packings weren't searched, so it needn't be the lowest form, and a real film might reconstruct or break up. One F atom in each repeat was then set on the upper face at 6 places in turn, and the whole film was shaken and relaxed in PBEsol. Those ended up to 1.84 eV apart, and r²SCAN relaxed the lowest, in any symmetry that it nearly had and that cost it no energy. Other coverages, other orders and starts beneath the face weren't tried. The cover has one atom in each repeat of the bare film, or 3.0 per nm². It's perfectly ordered, so it changes the bands but scatters nothing. Its atoms lie 6.2 Å apart, in rows that are 5.4 Å apart and run at 60° to [10-1] and 30° to [1-21]. r²SCAN's relaxation has 0.1 eV of smearing, and k-points that span 40 Å or more. With those it also tried a start with parallel moments and one with mixed signs. The cell is 0.715 eV lower with moments, so it was relaxed again with them, and the other methods start from those. Each method's final run also started from larger moments, whose state is taken, with no further relaxation, if it's over 3 meV lower. Another magnetic order may be lower still. The bare film, with which it's compared, is magnetic.", "tests": "Our sums gave free electrons' exact conductance within 1% in one, two and three dimensions, but they can miscount at a node or a small gap, usually upwards, unless the mesh there is very fine. Several metals' bulk conductances are within about 1% of those that a second code, our DFT code, gave by another method, and CoSi's and CuAl2's within 3%. A finer mesh moved most tested bulks' by at most about 1%. In seven films, of Cu, Ru, Mo, NiAl, MoP, CoSi and NbAs, a cutoff of 600 eV, 5 Å more vacuum, denser k-points or a finer mesh for the bands moved r²SCAN's conductance by at most 1.1%, its excess energy by 0.4% and its work function by 0.03 eV (0.7%). ", "lab_check": "The conductance hasn't been checked against measurements. The work functions missed our check, on 24 clean faces of ten elements, in films of 1.5 nm or more, against Derry, Kern and Worth's recommended values (as arXiv:1902.07811 quotes them). On average r²SCAN's were 0.28 eV (5.9%) off, PBEsol's 0.20 eV (4.2%) and RPBE's 0.41 eV (8.7%), mostly too low, where our mark was 5%. Their changes between faces were 38 to 43% off, against a mark of 35%, though about 89% had the right sign.", "doubts": ["Some of these results are doubtful; see the notes after them."], "results": {"r²SCAN": {"ballistic_conductance_along": {"[10-1]": {"in_quanta_of_2e2_over_h_per_nm_of_width": 1.72, "per_area_of_the_cross_section_per_fOhm_m2": 0.175, "the_bulk's_per_fOhm_m2": 0.0659, "over_the_bulk's": 2.66, "over_the_bare_film's": 0.956, "quanta_with_the_chemical_potential_shifted_by_eV": {"-0.2": 1.35, "-0.1": 1.16, "+0.1": 2.26, "+0.2": 2.97}, "percent_in_the_up_spin": 90, "conductivity_over_the_bulk's_if_all_states_had_one_lifetime": 3.47}, "[1-21]": {"in_quanta_of_2e2_over_h_per_nm_of_width": 1.8, "per_area_of_the_cross_section_per_fOhm_m2": 0.184, "the_bulk's_per_fOhm_m2": 0.0665, "over_the_bulk's": 2.77, "over_the_bare_film's": 1.02, "quanta_with_the_chemical_potential_shifted_by_eV": {"-0.2": 1.25, "-0.1": 1.21, "+0.1": 2.32, "+0.2": 2.88}, "percent_in_the_up_spin": 86, "conductivity_over_the_bulk's_if_all_states_had_one_lifetime": 3.7}}, "density_of_states_at_the_chemical_potential_per_eV_and_atom_of_the_conductor": 0.265, "the_bulk's_density_of_states": 0.141, "mean_of_the_two_faces'_work_functions_eV": 5.12, "adsorption_energy_eV_per_atom": -3.93, "moments_in_the_atoms'_spheres_muB": {"least": -0.06, "most": 1.14, "sum": 9.41}}, "PBEsol": {"lengths_scaled_by": 1.0007, "ballistic_conductance_along": {"[10-1]": {"in_quanta_of_2e2_over_h_per_nm_of_width": 2.99, "per_area_of_the_cross_section_per_fOhm_m2": 0.305, "the_bulk's_per_fOhm_m2": 0.0761, "over_the_bulk's": 4.01, "over_the_bare_film's": 1.09, "quanta_with_the_chemical_potential_shifted_by_eV": {"-0.2": 3.26, "-0.1": 3.58, "+0.1": 2.6, "+0.2": 2.69}, "percent_in_the_up_spin": 45, "conductivity_over_the_bulk's_if_all_states_had_one_lifetime": 3.01}, "[1-21]": {"in_quanta_of_2e2_over_h_per_nm_of_width": 2.75, "per_area_of_the_cross_section_per_fOhm_m2": 0.28, "the_bulk's_per_fOhm_m2": 0.0768, "over_the_bulk's": 3.65, "over_the_bare_film's": 0.985, "quanta_with_the_chemical_potential_shifted_by_eV": {"-0.2": 3.3, "-0.1": 3.4, "+0.1": 2.36, "+0.2": 2.42}, "percent_in_the_up_spin": 43, "conductivity_over_the_bulk's_if_all_states_had_one_lifetime": 2.53}}, "density_of_states_at_the_chemical_potential_per_eV_and_atom_of_the_conductor": 0.723, "the_bulk's_density_of_states": 0.159, "mean_of_the_two_faces'_work_functions_eV": 5.27, "adsorption_energy_eV_per_atom": -3.56, "moments_in_the_atoms'_spheres_muB": {"least": -0.09, "most": 0.4, "sum": 0.69}}, "RPBE": {"lengths_scaled_by": 1.0161, "ballistic_conductance_along": {"[10-1]": {"in_quanta_of_2e2_over_h_per_nm_of_width": 2.62, "per_area_of_the_cross_section_per_fOhm_m2": 0.263, "the_bulk's_per_fOhm_m2": 0.0755, "over_the_bulk's": 3.48, "over_the_bare_film's": 0.981, "quanta_with_the_chemical_potential_shifted_by_eV": {"-0.2": 1.65, "-0.1": 1.77, "+0.1": 3.38, "+0.2": 2.5}, "percent_in_the_up_spin": 52, "conductivity_over_the_bulk's_if_all_states_had_one_lifetime": 2.76}, "[1-21]": {"in_quanta_of_2e2_over_h_per_nm_of_width": 2.47, "per_area_of_the_cross_section_per_fOhm_m2": 0.248, "the_bulk's_per_fOhm_m2": 0.0762, "over_the_bulk's": 3.25, "over_the_bare_film's": 0.93, "quanta_with_the_chemical_potential_shifted_by_eV": {"-0.2": 1.56, "-0.1": 1.66, "+0.1": 3.56, "+0.2": 2.61}, "percent_in_the_up_spin": 49, "conductivity_over_the_bulk's_if_all_states_had_one_lifetime": 2.43}}, "density_of_states_at_the_chemical_potential_per_eV_and_atom_of_the_conductor": 0.675, "the_bulk's_density_of_states": 0.172, "mean_of_the_two_faces'_work_functions_eV": 5.07, "adsorption_energy_eV_per_atom": -3.4, "moments_in_the_atoms'_spheres_muB": {"least": -0.38, "most": 0.72, "sum": 4.22}}, "PBEsol+SOC": {"no_result": "It's magnetic in PBEsol, and we added spin–orbit coupling only where there are no moments."}}, "agreement_on_the_conductance_per_area": {"[10-1]": {"range_across_methods_as_percent_of_their_mean": 53, "it_is": "above the bulk's in every method"}, "[1-21]": {"range_across_methods_as_percent_of_their_mean": 41, "it_is": "above the bulk's in every method"}}, "inside_the_film": {"about": "In r²SCAN. The shares of the conductance along [10-1] weigh each state by its projections on the atoms' spheres, which favour d orbitals.", "layers": 12, "spacings_of_the_top_layers_in_the_bulk_and_here_A": [[0.71, 0.37], [0.764, 0.818], [0.819, 0.921]], "the_cover": {"atoms_per_nm2": 3.0, "height_over_the_conductor's_highest_atom_A": 1.37, "bonds_within_1.25_times_its_shortest_A": {"Si": [1.64]}, "percent_of_the_conductance": 0.4}, "percent_of_the_conductance_by_layer_from_the_top": [["Co", 12.7], ["Si3", 4.0], ["Co3", 19.0], ["Si", 1.2], ["Co", 5.6], ["Si3", 2.8], ["Co3", 22.4], ["Si", 0.8], ["Co", 6.2], ["Si3", 3.5], ["Co3", 19.8], ["Si", 1.6]]}, "structure_in_r²SCAN": {"repeat_A": [[6.199, 0.0, 0.0], [3.0995, 5.3684, 0.0]], "currents'_directions": {"[10-1]": [1.0, 0.0, 0.0], "[1-21]": [0.0, -1.0, 0.0]}, "atoms_A": [["Si", 6.176, 3.557, 7.477], ["Co", 2.461, 0.373, 8.392], ["Co", 4.587, 1.933, 8.392], ["Co", 2.173, 2.995, 8.393], ["Si", 6.713, 1.427, 8.818], ["Si", 7.751, 5.089, 8.822], ["Si", 4.059, 4.153, 8.817], ["Co", 6.173, 3.555, 9.836], ["Si", 3.075, 1.765, 10.046], ["Co", 2.402, 3.954, 10.831], ["Co", 1.513, 0.084, 10.831], ["Co", 5.315, 1.245, 10.821], ["Si", 6.752, 5.01, 11.587], ["Si", 4.611, 3.325, 11.577], ["Si", 7.148, 2.322, 11.583], ["Co", 3.074, 1.759, 12.331], ["Si", -0.027, -0.037, 12.483], ["Co", 5.472, 2.251, 13.376], ["Co", 7.681, 3.632, 13.415], ["Co", 5.342, 4.784, 13.421], ["Si", 3.687, 3.272, 14.435], ["Si", 1.419, 1.509, 14.125], ["Si", 4.106, 0.461, 14.107], ["Co", -0.042, 0.003, 14.593], ["F", 3.653, 2.661, 15.96]], "their_moments_muB": [0.01, 0.9, 0.88, 0.89, -0.04, -0.04, -0.04, 0.85, -0.02, 0.67, 0.7, 0.65, -0.01, -0.02, -0.01, 0.87, -0.03, 1.06, 1.14, 1.07, -0.02, -0.02, -0.02, -0.08, 0.0]}, "notes_on_the_results": {"doubts": ["It has moments in r²SCAN, unlike the bulk in these runs. r²SCAN tends to overestimate a metal's moments, so they may be too large or spurious.", "The methods differ by over half on the largest moment, which is part of their spread."]}, "run_times": ["r²SCAN relaxation of a bulk crystal, in VASP, 2 runs (8 atoms): 38 to 70 s each on 16 vCPUs (AMD EPYC).", "r²SCAN bands of a bulk crystal, in VASP (8 atoms): 986 s on 32 vCPUs (Intel Xeon).", "PBEsol relaxation of a bulk crystal, in VASP, 2 runs (8 atoms): 15 to 37 s each on 16 vCPUs (AMD EPYC).", "PBEsol bands of a bulk crystal, in VASP (8 atoms): 560 s on 32 vCPUs (AMD EPYC).", "RPBE relaxation of a bulk crystal, in VASP, 2 runs (8 atoms): 25 to 71 s each on 16 vCPUs (AMD EPYC).", "RPBE bands of a bulk crystal, in VASP (8 atoms): 476 s on 32 vCPUs (Intel Xeon).", "PBEsol bands with spin–orbit coupling of a bulk crystal, in VASP (8 atoms): 2,521 s on 32 vCPUs (AMD EPYC).", "PBEsol relaxation of a film, in VASP, 9 runs (24 to 25 atoms): 311 to 3,616 s each on 32 vCPUs (AMD EPYC, Intel Xeon).", "r²SCAN relaxation of a film, in VASP, 4 runs (24 to 25 atoms): 966 to 3,509 s each on 32 vCPUs (AMD EPYC, Intel Xeon).", "r²SCAN single point of a film, in VASP, 7 runs (24 to 25 atoms): 660 to 4,032 s each on 32 vCPUs (AMD EPYC, Intel Xeon).", "r²SCAN relaxation of a film, in VASP, which ended unfinished, 3 runs (24 to 25 atoms): 3,147 to 7,881 s each on 32 vCPUs (AMD EPYC, Intel Xeon).", "r²SCAN bands of a film, in VASP, 2 runs (24 to 25 atoms): 4,336 to 19,717 s each on 32 vCPUs (AMD EPYC).", "r²SCAN single point of a bulk crystal, in VASP (8 atoms): 308 s on 16 vCPUs (AMD EPYC).", "PBEsol bands of a film, in VASP, 2 runs (24 to 25 atoms): 1,896 to 9,482 s each on 32 vCPUs (Intel Xeon).", "PBEsol single point of a film, in VASP, 3 runs (24 to 25 atoms): 480 to 2,719 s each on 32 vCPUs (AMD EPYC, Intel Xeon).", "PBEsol single point of a bulk crystal, in VASP (8 atoms): 90 s on 16 vCPUs (Intel Xeon).", "RPBE bands of a film, in VASP, 2 runs (24 to 25 atoms): 1,721 to 6,110 s each on 32 vCPUs (AMD EPYC, Intel Xeon).", "RPBE single point of a film, in VASP, 3 runs (24 to 25 atoms): 449 to 2,330 s each on 32 vCPUs (AMD EPYC, Intel Xeon).", "RPBE single point of a bulk crystal, in VASP (8 atoms): 104 s on 16 vCPUs (Intel Xeon).", "PBEsol relaxation of a film, in VASP, which ended unfinished (25 atoms): 2,837 s on 32 vCPUs (AMD EPYC).", "r²SCAN relaxation of a molecule, in VASP, 2 runs (2 atoms): 22 to 31 s each on 16 vCPUs (AMD EPYC).", "r²SCAN single point of a molecule, in VASP (2 atoms): 42 s on 16 vCPUs (AMD EPYC).", "PBEsol relaxation of a molecule, in VASP, 2 runs (2 atoms): 6 to 47 s each on 16 vCPUs (AMD EPYC).", "PBEsol single point of a molecule, in VASP (2 atoms): 12 s on 16 vCPUs (AMD EPYC).", "RPBE relaxation of a molecule, in VASP, 2 runs (2 atoms): 8 to 17 s each on 16 vCPUs (AMD EPYC).", "RPBE single point of a molecule, in VASP (2 atoms): 12 s on 16 vCPUs (AMD EPYC)."]}